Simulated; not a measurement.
{"formula": "Ti4Ge3Si", "space_group": "P2_1/m", "property": "pair of antisites", "of": {"defect": "Ge and Si on each other's sites", "charge": 0}, "method": {"name": "r²SCAN supercell, relaxed in a fixed cell", "program": "dft", "known_error": "It wasn't checked against measurement; in seven tests a larger cell changed it by up to 0.34 eV, and may change it by more where the two atoms aren't neighbours or leave their sites."}, "notes": ["Two nearby atoms of unlike elements, from among Ge, Si and Ti, were exchanged in a supercell of 96 atoms that repeats every 10.2 Å, and all atoms were relaxed in the fixed cell.", "An element's sites are numbered in the order in which the structure lists them."], "values": {"energy_to_exchange_two_nearby_atoms_eV": -0.04}, "structure": {"cell": {"a": 5.078, "b": 3.701, "c": 13.306, "beta": 90.22}, "sites": [["Ti", "2e", 0.1244, 0.25, 0.3367], ["Ti", "2e", 0.1334, 0.25, 0.8349], ["Ti", "2e", 0.3629, 0.25, 0.5926], ["Ti", "2e", 0.3672, 0.25, 0.0892], ["Ge", "2e", 0.6518, 0.25, 0.7735], ["Ge", "2e", 0.8376, 0.25, 0.5248], ["Ge", "2e", 0.8414, 0.25, 0.0261], ["Si", "2e", 0.6491, 0.25, 0.2731]], "relaxed_in": "r²SCAN", "starting_structure": "an ordered model of a disordered alloy, made by putting other elements into a structure from the Materials Project or the Crystallography Open Database and relaxing it with the learned potential PET-OMat"}, "ground_state": {"method": "r²SCAN", "program": "dft", "energy_above_hull_meV_per_atom": 32, "magnetic_order": "none"}, "notes_on_the_results": {"notes": ["The cheapest pair is Ge1–Si (2.48 Å), whose exchange takes −0.04 eV. Since that is below zero, the crystal is lower with some atoms exchanged than in this order.", "The mean distance to the atoms that were nearest to each site goes from 2.59 to 2.57 Å with Si on Ge1's site (6 Ti, 1 Ge and 1 Si, which end at 2.41 to 2.73 Å) and from 2.55 to 2.58 Å with Ge on Si's site (5 Ti, 1 Si and 1 Ge, which end at 2.47 to 2.63 Å).", "A learned potential (PET-OMat) gave DFT its first guesses, and found no other low minimum by pushing the atoms around this pair, leaving aside any in which it goes back. Also relaxed: Ge3–Si (3.43 Å), 0.07 eV higher; Ge2–Si (3.48 Å), 0.10 eV higher. Further pairs were relaxed only with that potential, which puts Ge2–Ti3 (2.58 Å), Ge3–Ti2 (2.62 Å), Si–Ti1 (2.56 Å) and 23 more higher, though it can misrank them."]}, "run_times": {"this_property": ["The learned potential PET-OMat, relaxations of a supercell with an antisite pair (96 atoms, 29 defect positions): 55 s on 16 vCPUs (AMD EPYC).", "r²SCAN relaxation in a fixed cell, 3 runs (96 atoms, 12 k-points, 4 steps): 5 s each on one H100 GPU, summing to 15 s.", "r²SCAN relaxation in a fixed cell (96 atoms, 12 k-points, 4 steps): 5.0 min on 16 vCPUs (Intel Xeon).", "r²SCAN single point, 4 runs (96 atoms, 12 k-points, spin-polarised): 6 to 7 s each on one H100 GPU, summing to 25 s.", "r²SCAN single point, 6 runs: from 23 s (16 atoms, 576 k-points) to 9.8 min (96 atoms, 96 k-points) on 16 vCPUs, summing to 24 min.", "r²SCAN single point (16 atoms, 72 k-points): 18 s on 4 vCPUs (Intel Xeon 6975P-C).", "Together these used 8.1 vCPU-hours and 40 s of an H100.", "Its runs, timed or not, include those on the perfect crystal."]}}